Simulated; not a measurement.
{"subject": "A step of wet etching: the Si–Ge bond of SiF₃–Ge(GeH₃)₃, attacked in water by water, with 3 further water molecules", "context": "The cluster is a free molecule that stands for one site of SiGe, with no lattice to hold it. The etchant is met in rinses and every aqueous bath. Clusters and etchants are crossed systematically, so this needn't be a workable etch, and one step's rate isn't a film's etch rate.", "cluster_smiles": "F[Si:1](F)(F)[Ge:2]([GeH3])([GeH3])[GeH3]", "etchant_smiles": "[OH2:3]", "numbered_atoms": "1 is the centre, 2 leaves it, and 3 or an atom like it attacks. Protons on N, O, S and halogens are free to move, so the names are of the starting forms.", "total_charge": 0, "method": {"search": "A learned potential (OrbMol-v2), with a correction for the solvent that we fitted to DFT, searched at random for the complexes, intermediates and saddles, with protons passing directly or by way of the other molecules. It kept only paths on which the named etchant breaks the named bond, though a water may bind the centre too, and which leave the cluster's other bonds whole. So an attack by another of the molecules, on another bond or on a capping group may be faster. Most of that search ran on a quicker network that we taught to copy the potential, which then refined the lowest. All structures are closed shells, so no path by way of radicals, or of the solid's own electrons and holes, was searched.", "structures_and_vibrations": "B3LYP-D4 in PySCF, in a C-PCM continuum of water with SMD's radii (but at least 2 Å for metals), then converged the lowest candidates, followed each saddle downhill to both its ends by relaxations in short steps, and gave the vibrations, by differences of its forces. Its basis is def2-SVP on H to F, and def2-TZVP on heavier atoms without the main groups' f functions, with diffuse functions on N, chalcogens and halogens. Every structure, vibration and energy here is from DFT or beyond. ", "energies": "Final energies are single points by PySCF, in the def2-TZVPD basis with density fitting, in SMD's continuum of water at 25 °C, with SMD18's radii for Br and I and at least 2 Å for each metal. Elements past Kr have def2's scalar-relativistic core potentials, and there is no other relativity, no spin–orbit coupling and no counterpoise correction. The second continuum is C-PCM, with 1.2 times the van der Waals radii (1.32 Å for H, and at least 2.4 Å for metals) and no surface tensions. The values in a vacuum are on the same structures. There most ions with two or more negative charges don't bind their last electrons, which only the basis holds in.", "charges_and_bond_orders": "Charges, Wiberg's bond orders (both in intrinsic atomic orbitals) and frontier levels are ωB97M-V's in SMD. Atoms are numbered by their lines in that point's own structure, and angles are in degrees.", "free_energies": "A free energy adds to each method's energy the zero-point and thermal terms of a rigid rotor and harmonic oscillator, with Grimme's free-rotor entropy for soft modes, at 1 mol/L. Each state is the lowest arrangement that was found for it, with no symmetry number or entropy of conformers, so values are for one bond. Changes of conformer and of hydrogen bonds, the moves of protons away from an intermediate's centre or within the reactants' and products' complexes, and a metal's uptake of water are all taken to be fast.", "barriers_and_rates": "The barrier is the largest rise in free energy along the path, from the separate reactants, their complex, or any intermediate that is reached before that rise's top. B3LYP-D4, with estimated thermal terms, judges which minima off the path are so reached. But where such a minimum seemed deep enough to raise the barrier, and its way in lay within about 30 kJ/mol of that top, ωB97M-V at 25 °C settles it for all methods. Every method's barrier is along the path that is lowest by ωB97M-V, which needn't be its own lowest. Rates are Eyring's, with no tunnelling or recrossing. The continuum is that of pure water at 25 °C at every temperature, which is a rough stand-in for a hot or concentrated bath, and its own entropy is counted in the energy. Bringing molecules together costs a gas's entropy here, so a barrier from the separate reactants probably grows too fast with temperature, by roughly 15 kJ/mol in 100 K, and these rates give no reliable activation energy."}, "known_errors": "These calculations missed their check against measurements, in every method. On 31 measured rates of molecules in water, ωB97M-V's barriers are 13 kJ/mol (17%) off on average, which is over a hundredfold in rate. It orders 49 of 53 clearly different pairs of molecules' rates rightly, but its differences are about as far off as the measured ones are large. Against 19 etch rates of Si, Ge and their compounds, each taken as one site's barrier, it's 27 kJ/mol (30%) off, and orders only 16 of 21 clear pairs rightly, so it doesn't predict selectivities. Its 22 activation energies are 30 kJ/mol (51%) too low on average. No molecule tested an oxidation, fluoride's attack on Si, or any bond of Si or Ge but Si–O, and nothing tested HfO₂, ZrO₂, a low-k film or any III–V compound but AlN. For bonds of Ge, ωB97M-V rightly makes SiGe slower than Si in TMAH, but with a barrier 40 kJ/mol (46%) too high. That of Ge in H₂O₂ is 57 (83%) too high, which wrongly makes it slower than Si there, though it really etches far faster. In our own tests, three new searches in place of the one, with an earlier and less thorough way of following them up, moved 102 barriers by 4 kJ/mol (6%) on average, 13 of them by over 10, and by at most 26. Converging and vibrating the structures again in a triple-zeta basis on every atom moved 21 smaller cases' barriers by 1.2 kJ/mol (1.4%) on average, and by at most 4. The forces leave out the grid's response. Adding it, on a finer grid, moved 34 structures' free energies by 0.3 kJ/mol on average (0.4% of a typical barrier), and by at most 3.", "separate_reactants": {"about": "The zero of every level is the cluster alone at 1 mol/L, and the etchant together with its waters at 13.8 mol/L, which is pure water's 55.3 shared among such clusters, each in the continuum.", "cluster": {"centre": "Si2", "centre's_charge": 1.72, "centre's_neighbours": [{"atoms": "Si2–Ge5", "group": "Ge(Ge)(Ge)(Ge), which leaves", "length_ang": 2.363, "bond_order": 0.94, "charge": -0.24}, {"atoms": "Si2–F1", "group": "F", "length_ang": 1.61, "bond_order": 0.64, "charge": -0.58, "hydrogen_bonds_accepted": 0, "angle_from_the_leaving_atom": 115}, {"atoms": "Si2–F3", "group": "F", "length_ang": 1.61, "bond_order": 0.64, "charge": -0.58, "hydrogen_bonds_accepted": 0, "angle_from_the_leaving_atom": 114}, {"atoms": "Si2–F4", "group": "F", "length_ang": 1.61, "bond_order": 0.64, "charge": -0.58, "hydrogen_bonds_accepted": 0, "angle_from_the_leaving_atom": 115}], "highest_filled_eV": -9.524, "lowest_empty_eV": 0.9, "imaginary_modes_counted_as_real_per_cm": ["24i"]}, "etchant_with_its_waters": {"molecules": "4 H₂O", "highest_filled_eV": -11.552}}, "mechanism": "associative: the centre takes a new group, and the bond breaks afterwards", "lowest_path_found": [{"point": "the reactants' complex", "molecules": "Ge₄SiH₉F₃ + 4 H₂O", "free_energy_at_25_C_kJ_per_mol": {"ωB97M-V": 23.4, "PBE0-D3(BJ)": 27.5, "r²SCAN-D4": 23.1, "LC-ωPBE-D3(BJ)": 25.8, "ωB97M-V in C-PCM": 28.7}, "energy_without_thermal_terms_by_ωB97M-V_kJ_per_mol": -27.9, "centre": "Si2", "centre's_charge": 1.7, "centre's_neighbours": [{"atoms": "Si2–Ge5", "group": "Ge(Ge)(Ge)(Ge), which leaves", "length_ang": 2.369, "bond_order": 0.93, "charge": -0.21}, {"atoms": "Si2–F1", "group": "F", "length_ang": 1.626, "bond_order": 0.61, "charge": -0.59, "hydrogen_bonds_accepted": 0, "angle_from_the_leaving_atom": 107}, {"atoms": "Si2–F3", "group": "F", "length_ang": 1.609, "bond_order": 0.64, "charge": -0.57, "hydrogen_bonds_accepted": 0, "angle_from_the_leaving_atom": 118}, {"atoms": "Si2–F4", "group": "F", "length_ang": 1.609, "bond_order": 0.64, "charge": -0.57, "hydrogen_bonds_accepted": 0, "angle_from_the_leaving_atom": 119}]}, {"point": "saddle 1", "what": "Between the two ends of its descents, Si2–O9 forms and H22 moves from O9 to O11.", "unstable_mode_per_cm": "204i", "that_mode_mostly_changes": ["Si2–O9"], "free_energy_at_25_C_kJ_per_mol": {"ωB97M-V": 54.2, "PBE0-D3(BJ)": 58.7, "r²SCAN-D4": 52.0, "LC-ωPBE-D3(BJ)": 57.3, "ωB97M-V in C-PCM": 50.4}, "energy_without_thermal_terms_by_ωB97M-V_kJ_per_mol": 12.7, "centre": "Si2", "centre's_charge": 1.72, "centre's_neighbours": [{"atoms": "Si2–Ge5", "group": "Ge(Ge)(Ge)(Ge), which leaves", "length_ang": 2.386, "bond_order": 0.88, "charge": -0.22}, {"atoms": "Si2–F1", "group": "F", "length_ang": 1.628, "bond_order": 0.6, "charge": -0.57, "hydrogen_bonds_accepted": 1, "angle_from_the_leaving_atom": 101}, {"atoms": "Si2–F3", "group": "F", "length_ang": 1.618, "bond_order": 0.62, "charge": -0.58, "hydrogen_bonds_accepted": 0, "angle_from_the_leaving_atom": 102}, {"atoms": "Si2–F4", "group": "F", "length_ang": 1.618, "bond_order": 0.63, "charge": -0.58, "hydrogen_bonds_accepted": 0, "angle_from_the_leaving_atom": 103}, {"atoms": "Si2–O9", "group": "OH₂", "length_ang": 2.259, "bond_order": 0.25, "charge": -0.73, "hydrogen_bonds_accepted": 0, "angle_from_the_leaving_atom": 177}], "other_imaginary_modes_counted_as_real_per_cm": ["11i"]}, {"point": "intermediate 1", "what": "an adduct", "molecules": "Ge₄SiH₁₀OF₃⁻ + H₃O⁺ + 2 H₂O", "free_energy_at_25_C_kJ_per_mol": {"ωB97M-V": 18.4, "PBE0-D3(BJ)": 14.8, "r²SCAN-D4": 9.7, "LC-ωPBE-D3(BJ)": 14.3, "ωB97M-V in C-PCM": 32.6}, "energy_without_thermal_terms_by_ωB97M-V_kJ_per_mol": -43.4, "centre": "Si2", "centre's_charge": 1.71, "centre's_neighbours": [{"atoms": "Si2–Ge5", "group": "Ge(Ge)(Ge)(Ge), which leaves", "length_ang": 2.393, "bond_order": 0.84, "charge": -0.23}, {"atoms": "Si2–F1", "group": "F", "length_ang": 1.647, "bond_order": 0.59, "charge": -0.6, "hydrogen_bonds_accepted": 0, "angle_from_the_leaving_atom": 121}, {"atoms": "Si2–F3", "group": "F", "length_ang": 1.737, "bond_order": 0.46, "charge": -0.62, "hydrogen_bonds_accepted": 1, "angle_from_the_leaving_atom": 92}, {"atoms": "Si2–F4", "group": "F", "length_ang": 1.721, "bond_order": 0.49, "charge": -0.65, "hydrogen_bonds_accepted": 0, "angle_from_the_leaving_atom": 90}, {"atoms": "Si2–O10", "group": "OH", "length_ang": 1.695, "bond_order": 0.66, "charge": -0.85, "hydrogen_bonds_accepted": 1, "angle_from_the_leaving_atom": 124}]}, {"point": "saddle 2", "what": "Between the two ends of its descents, Si2–Ge5 breaks.", "unstable_mode_per_cm": "76i", "that_mode_mostly_changes": ["Si2–Ge5"], "free_energy_at_25_C_kJ_per_mol": {"ωB97M-V": 75.2, "PBE0-D3(BJ)": 70.5, "r²SCAN-D4": 64.7, "LC-ωPBE-D3(BJ)": 97.3, "ωB97M-V in C-PCM": 88.5}, "energy_without_thermal_terms_by_ωB97M-V_kJ_per_mol": 24.1, "centre": "Si2", "centre's_charge": 2.05, "centre's_neighbours": [{"atoms": "Si2–Ge5", "group": "Ge(Ge)(Ge)(Ge), which leaves", "length_ang": 3.176, "bond_order": 0.19, "charge": -0.4}, {"atoms": "Si2–F1", "group": "F", "length_ang": 1.609, "bond_order": 0.62, "charge": -0.59, "hydrogen_bonds_accepted": 0, "angle_from_the_leaving_atom": 177}, {"atoms": "Si2–F3", "group": "F", "length_ang": 1.596, "bond_order": 0.64, "charge": -0.57, "hydrogen_bonds_accepted": 0, "angle_from_the_leaving_atom": 79}, {"atoms": "Si2–F4", "group": "F", "length_ang": 1.597, "bond_order": 0.64, "charge": -0.57, "hydrogen_bonds_accepted": 0, "angle_from_the_leaving_atom": 76}, {"atoms": "Si2–O9", "group": "OH", "length_ang": 1.615, "bond_order": 0.8, "charge": -0.9, "hydrogen_bonds_accepted": 0, "angle_from_the_leaving_atom": 82}], "other_imaginary_modes_counted_as_real_per_cm": ["12i"]}, {"point": "intermediate 2", "what": "an intermediate with the bond broken and a new group on the centre", "molecules": "SiHOF₃ + Ge₄H₉⁻ + H₃O⁺ + 2 H₂O", "free_energy_at_25_C_kJ_per_mol": {"ωB97M-V": 57.9, "PBE0-D3(BJ)": 50.4, "r²SCAN-D4": 39.1, "LC-ωPBE-D3(BJ)": 77.8, "ωB97M-V in C-PCM": 64.8}, "energy_without_thermal_terms_by_ωB97M-V_kJ_per_mol": 5.2, "centre": "Si2", "centre's_charge": 2.13, "centre's_neighbours": [{"atoms": "Si2–Ge5", "group": "Ge(Ge)(Ge)(Ge), which leaves", "length_ang": 4.75, "bond_order": 0, "charge": -0.41}, {"atoms": "Si2–F1", "group": "F", "length_ang": 1.588, "bond_order": 0.66, "charge": -0.57, "hydrogen_bonds_accepted": 0, "angle_from_the_leaving_atom": 59}, {"atoms": "Si2–F3", "group": "F", "length_ang": 1.589, "bond_order": 0.66, "charge": -0.57, "hydrogen_bonds_accepted": 0, "angle_from_the_leaving_atom": 150}, {"atoms": "Si2–F4", "group": "F", "length_ang": 1.588, "bond_order": 0.66, "charge": -0.57, "hydrogen_bonds_accepted": 0, "angle_from_the_leaving_atom": 102}, {"atoms": "Si2–O10", "group": "OH", "length_ang": 1.585, "bond_order": 0.84, "charge": -0.92, "hydrogen_bonds_accepted": 1, "angle_from_the_leaving_atom": 61}]}, {"point": "saddle 3", "what": "Between the two ends of its descents, H27 moves from O11 to Ge5.", "unstable_mode_per_cm": "820i", "that_mode_mostly_changes": ["O11–H27", "Ge5–H27"], "free_energy_at_25_C_kJ_per_mol": {"ωB97M-V": 48.2, "PBE0-D3(BJ)": 39.9, "r²SCAN-D4": 25.0, "LC-ωPBE-D3(BJ)": 62.0, "ωB97M-V in C-PCM": 50.6}, "energy_without_thermal_terms_by_ωB97M-V_kJ_per_mol": 8.4, "note": "By ωB97M-V, with the thermal terms, it lies under a neighbouring minimum, and so is no barrier from that side.", "centre": "Si2", "centre's_charge": 2.13, "centre's_neighbours": [{"atoms": "Si2–Ge5", "group": "Ge(Ge)(Ge)(Ge), which leaves", "length_ang": 4.568, "bond_order": 0, "charge": -0.33}, {"atoms": "Si2–F1", "group": "F", "length_ang": 1.589, "bond_order": 0.65, "charge": -0.57, "hydrogen_bonds_accepted": 0, "angle_from_the_leaving_atom": 56}, {"atoms": "Si2–F3", "group": "F", "length_ang": 1.589, "bond_order": 0.66, "charge": -0.57, "hydrogen_bonds_accepted": 0, "angle_from_the_leaving_atom": 151}, {"atoms": "Si2–F4", "group": "F", "length_ang": 1.588, "bond_order": 0.66, "charge": -0.57, "hydrogen_bonds_accepted": 0, "angle_from_the_leaving_atom": 101}, {"atoms": "Si2–O10", "group": "OH", "length_ang": 1.583, "bond_order": 0.85, "charge": -0.93, "hydrogen_bonds_accepted": 1, "angle_from_the_leaving_atom": 66}], "other_changing_bonds": [{"atoms": "Ge5–H27", "length_ang": 1.91, "bond_order": 0.46}, {"atoms": "O11–H27", "length_ang": 1.196, "bond_order": 0.44}], "other_imaginary_modes_counted_as_real_per_cm": ["6i"]}, {"point": "the products' complex", "molecules": "SiHOF₃ + Ge₄H₁₀ + 3 H₂O", "free_energy_at_25_C_kJ_per_mol": {"ωB97M-V": -60.8, "PBE0-D3(BJ)": -50.8, "r²SCAN-D4": -63.0, "LC-ωPBE-D3(BJ)": -55.5, "ωB97M-V in C-PCM": -51.5}, "energy_without_thermal_terms_by_ωB97M-V_kJ_per_mol": -100.6, "centre": "Si2", "centre's_charge": 2.12, "centre's_neighbours": [{"atoms": "Si2–Ge5", "group": "GeH(Ge)(Ge)(Ge), which leaves", "length_ang": 4.445, "bond_order": 0, "charge": 0.02}, {"atoms": "Si2–F1", "group": "F", "length_ang": 1.59, "bond_order": 0.65, "charge": -0.57, "hydrogen_bonds_accepted": 0}, {"atoms": "Si2–F3", "group": "F", "length_ang": 1.59, "bond_order": 0.65, "charge": -0.57, "hydrogen_bonds_accepted": 0}, {"atoms": "Si2–F4", "group": "F", "length_ang": 1.591, "bond_order": 0.65, "charge": -0.57, "hydrogen_bonds_accepted": 0}, {"atoms": "Si2–O10", "group": "OH", "length_ang": 1.578, "bond_order": 0.87, "charge": -0.93, "hydrogen_bonds_accepted": 1}], "imaginary_modes_counted_as_real_per_cm": ["24i"]}], "barrier": {"at_25_C_kJ_per_mol": {"ωB97M-V": 75.2, "PBE0-D3(BJ)": 70.5, "r²SCAN-D4": 64.7, "LC-ωPBE-D3(BJ)": 97.3, "ωB97M-V in C-PCM": 88.5}, "range_over_the_methods_kJ_per_mol": 32.6, "that_range_as_percent_of_ωB97M-V's_barrier": 43, "by_ωB97M-V_it_runs": "from the separate reactants to saddle 2", "its_parts_by_ωB97M-V_kJ_per_mol": {"energy_in_a_vacuum": 83.6, "the_continuum": -59.5, "zero_point_energy": 3.2, "thermal_enthalpy": -2.0, "minus_T_times_entropy": 49.9}, "the_same_rise_by_the_structures'_B3LYP-D4_kJ_per_mol": 95.1}, "rates": [{"celsius": 25, "barrier_by_ωB97M-V_kJ_per_mol": 75.2, "log10_of_the_rate_per_second_in_pure_water": {"ωB97M-V": -0.4, "PBE0-D3(BJ)": 0.4, "r²SCAN-D4": 1.5, "LC-ωPBE-D3(BJ)": -4.2, "ωB97M-V in C-PCM": -2.7}}, {"celsius": 80, "barrier_by_ωB97M-V_kJ_per_mol": 84.8, "log10_of_the_rate_per_second_in_pure_water": {"ωB97M-V": 0.3, "PBE0-D3(BJ)": 1.0, "r²SCAN-D4": 1.9, "LC-ωPBE-D3(BJ)": -2.9, "ωB97M-V in C-PCM": -1.6}}, {"celsius": 160, "barrier_by_ωB97M-V_kJ_per_mol": 98.8, "log10_of_the_rate_per_second_in_pure_water": {"ωB97M-V": 1.0, "PBE0-D3(BJ)": 1.6, "r²SCAN-D4": 2.3, "LC-ωPBE-D3(BJ)": -1.6, "ωB97M-V in C-PCM": -0.6}}], "other_minima": [{"point": "intermediate 3", "what": "an adduct", "molecules": "Ge₄SiH₁₁OF₃ + 3 H₂O", "free_energy_at_25_C_kJ_per_mol": {"ωB97M-V": 20.6, "PBE0-D3(BJ)": 19.9, "r²SCAN-D4": 17.0, "LC-ωPBE-D3(BJ)": 17.9, "ωB97M-V in C-PCM": 28.4}, "energy_without_thermal_terms_by_ωB97M-V_kJ_per_mol": -37.9, "centre": "Si2", "centre's_charge": 1.71, "centre's_neighbours": [{"atoms": "Si2–Ge5", "group": "Ge(Ge)(Ge)(Ge), which leaves", "length_ang": 2.388, "bond_order": 0.87, "charge": -0.24}, {"atoms": "Si2–F1", "group": "F", "length_ang": 1.637, "bond_order": 0.6, "charge": -0.6, "hydrogen_bonds_accepted": 0, "angle_from_the_leaving_atom": 123}, {"atoms": "Si2–F3", "group": "F", "length_ang": 1.688, "bond_order": 0.53, "charge": -0.63, "hydrogen_bonds_accepted": 0, "angle_from_the_leaving_atom": 94}, {"atoms": "Si2–F4", "group": "F", "length_ang": 1.638, "bond_order": 0.6, "charge": -0.6, "hydrogen_bonds_accepted": 0, "angle_from_the_leaving_atom": 120}, {"atoms": "Si2–O10", "group": "OH₂", "length_ang": 1.899, "bond_order": 0.4, "charge": -0.73, "hydrogen_bonds_accepted": 0, "angle_from_the_leaving_atom": 94}]}], "net_reaction": {"about": "That bond's reaction with the neutral reagent, between separate molecules in the continuum with no explicit water, each at 1 mol/L but for water, which is pure. Against eight measured equilibria, ωB97M-V's net reactions are 28 kJ/mol (109%) too favourable for the four in which HF replaces a borate's OH, and 6 (47%) off on average for the rest.", "smiles": "F[Si](F)(F)[Ge]([GeH3])([GeH3])[GeH3] + O >> O[Si](F)(F)F + [GeH3][GeH]([GeH3])[GeH3]", "free_energy_at_25_C_kJ_per_mol": {"ωB97M-V": -87.8, "PBE0-D3(BJ)": -74.9, "r²SCAN-D4": -90.4, "LC-ωPBE-D3(BJ)": -77.8, "ωB97M-V in C-PCM": -99.3}, "energy_without_thermal_terms_by_ωB97M-V_kJ_per_mol": -64.7}, "other_saddles_or_held_points": {"about": "These are the structures' own B3LYP-D4 energies, with no thermal terms, above the reactants' complex. None is on the paths above.", "list": [{"between": ["intermediate 3", "intermediate 1"], "is_a_saddle": true, "energy_kJ_per_mol": -0.1, "changing_bonds_ang": ["O–H 1.20", "O–H 1.21"]}, {"between": ["the reactants' complex", "intermediate 3"], "is_a_saddle": true, "energy_kJ_per_mol": 4.7, "changing_bonds_ang": ["Si–O 2.23"]}, {"between": ["intermediate 3", "an adduct"], "is_a_saddle": true, "energy_kJ_per_mol": 41.4, "changing_bonds_ang": ["Si–O 2.81"]}, {"between": ["the reactants' complex", "an adduct"], "is_a_saddle": true, "energy_kJ_per_mol": 43.6, "changing_bonds_ang": ["Si–O 2.34", "Si–O 2.10"]}, {"between": ["the products' complex", "an intermediate with the bond broken and a new group on the centre"], "is_a_saddle": true, "energy_kJ_per_mol": 47.1, "changing_bonds_ang": ["Ge–H 1.87", "O–H 1.23"]}, {"between": ["an intermediate with the bond broken and a new group on the centre", "an adduct"], "is_a_saddle": true, "energy_kJ_per_mol": 77.6, "changing_bonds_ang": ["Si–Ge 3.61", "O–H 1.13", "O–H 1.31"]}, {"between": ["an intermediate with the bond broken and a new group on the centre", "an adduct"], "is_a_saddle": true, "energy_kJ_per_mol": 78.6, "changing_bonds_ang": ["Si–Ge 3.52", "O–H 1.09", "O–H 1.37", "O–H 1.37", "O–H 1.09"]}]}, "starts_in_the_search": 8138, "series": ["SiF₃ bound to a larger piece of Si or SiGe, in which what changes is the group that leaves", "SiF₃–Ge(GeH₃)₃ with each etchant"], "structures_ang": {"the separate cluster": ["F 1.381 2.529 -1.550", "Si 0.359 2.199 -0.351", "F -0.966 3.034 -0.725", "F 0.973 2.987 0.911", "Ge -0.016 -0.105 0.017", "Ge 2.185 -1.148 0.171", "Ge -1.272 -0.265 2.104", "Ge -1.291 -0.909 -1.905", "H 1.997 -2.652 0.444", "H 2.993 -0.519 1.321", "H 2.951 -0.962 -1.153", "H -1.559 -1.750 2.393", "H -0.448 0.329 3.263", "H -2.604 0.498 1.982", "H -0.506 -0.660 -3.206", "H -1.530 -2.421 -1.736", "H -2.648 -0.184 -1.979"], "the reactants' complex": ["F 1.075 1.646 2.552", "Si 0.316 0.654 1.511", "F -0.926 0.176 2.417", "F 1.364 -0.565 1.449", "Ge -0.139 1.898 -0.453", "Ge 0.904 0.796 -2.363", "Ge -2.563 2.028 -0.697", "Ge 0.809 4.120 -0.092", "O -1.041 -3.137 2.034", "O 1.297 -4.213 1.058", "O 1.002 -2.733 -1.244", "O -0.884 -1.260 0.042", "H 2.193 0.068 -1.934", "H -0.064 -0.223 -2.991", "H 1.263 1.861 -3.419", "H -3.148 0.637 -1.016", "H -2.904 2.989 -1.852", "H -3.208 2.556 0.600", "H 0.169 4.792 1.139", "H 2.333 4.030 0.131", "H 0.543 4.999 -1.331", "H -1.094 -2.415 1.362", "H -0.973 -2.683 2.887", "H 2.044 -3.944 1.614", "H 0.495 -3.852 1.511", "H 1.780 -2.177 -1.405", "H 1.226 -3.277 -0.448", "H -1.636 -1.034 -0.526", "H -0.233 -1.738 -0.534"], "saddle 1": ["F 0.329 0.510 0.685", "Si 0.583 -0.137 -0.787", "F 2.000 -0.869 -1.062", "F 0.014 0.737 -2.024", "Ge -0.924 -1.985 -0.722", "Ge -0.359 -3.422 1.165", "Ge -3.199 -1.152 -0.449", "Ge -0.753 -3.256 -2.796", "O 2.033 1.594 -0.730", "O 1.165 4.336 2.259", "O 0.716 3.890 -0.390", "O 1.772 1.722 2.874", "H -0.466 -2.646 2.496", "H -1.318 -4.629 1.234", "H 1.083 -3.960 1.037", "H -3.330 -0.333 0.853", "H -3.598 -0.243 -1.632", "H -4.203 -2.323 -0.383", "H -1.084 -2.368 -4.015", "H 0.675 -3.814 -2.980", "H -1.737 -4.445 -2.785", "H 1.558 2.469 -0.630", "H 2.556 1.671 -1.544", "H 1.381 3.416 2.551", "H 0.390 4.592 2.782", "H 0.808 4.100 0.576", "H -0.232 3.745 -0.530", "H 1.414 1.240 2.108", "H 2.728 1.561 2.842"], "intermediate 1": ["F 3.224 1.291 -0.792", "Si 1.960 0.267 -0.539", "F 1.064 1.143 -1.742", "F 2.905 -0.596 0.611", "Ge 0.313 0.727 1.135", "Ge -1.887 1.362 0.296", "Ge 0.096 -1.178 2.642", "Ge 1.101 2.602 2.493", "O -0.330 -1.841 -2.587", "O 1.911 -1.089 -1.554", "O -1.738 -2.577 -0.559", "O -1.070 0.509 -3.279", "H -1.802 2.606 -0.616", "H -2.841 1.701 1.465", "H -2.559 0.240 -0.529", "H -0.009 -2.510 1.859", "H 1.326 -1.301 3.570", "H -1.160 -1.072 3.535", "H 1.204 3.894 1.651", "H 2.501 2.309 3.078", "H 0.146 2.887 3.674", "H -0.728 -0.950 -2.916", "H -0.896 -2.149 -1.791", "H 0.584 -1.585 -2.206", "H 2.394 -1.853 -1.202", "H -2.276 -1.806 -0.306", "H -1.149 -2.720 0.203", "H -0.373 0.922 -2.724", "H -1.911 0.769 -2.869"], "saddle 2": ["F -4.645 1.456 3.835", "Si -3.428 1.207 2.812", "F -2.190 1.708 3.688", "F -3.443 -0.387 2.714", "Ge -1.013 0.557 0.854", "Ge -1.324 -1.387 -0.647", "Ge 0.613 -0.466 2.412", "Ge 0.537 1.907 -0.531", "O -3.905 2.088 1.546", "O 1.174 -0.062 -3.803", "O 1.987 -1.896 -2.255", "O 3.333 -0.865 -0.384", "H -0.162 -2.432 -0.746", "H -1.618 -0.998 -2.124", "H -2.535 -2.264 -0.215", "H 1.434 0.587 3.209", "H -0.097 -1.324 3.498", "H 1.685 -1.433 1.817", "H 0.528 3.406 -0.113", "H 0.120 1.936 -2.035", "H 2.057 1.556 -0.571", "H 2.557 -1.472 -1.485", "H -3.283 2.066 0.796", "H 0.825 0.679 -3.274", "H 1.671 -1.133 -2.889", "H 1.180 -2.256 -1.827", "H 3.106 0.084 -0.398", "H 2.946 -1.186 0.452", "H 1.891 0.321 -4.336"], "intermediate 2": ["F -3.041 -1.343 1.321", "Si -2.011 -1.955 2.363", "F -2.699 -3.278 2.911", "F -1.925 -0.947 3.586", "Ge -0.545 0.744 -1.262", "Ge 1.600 1.791 -1.935", "Ge -2.027 2.294 -2.495", "Ge -0.688 1.877 0.937", "O 1.565 -1.105 2.133", "O -0.598 -2.260 1.712", "O 0.116 -2.315 -0.852", "O 2.589 -1.687 -0.383", "H 1.818 3.294 -1.588", "H 2.826 1.072 -1.284", "H 1.877 1.692 -3.463", "H -3.529 2.105 -2.135", "H -1.751 3.811 -2.281", "H -1.956 2.085 -4.035", "H -1.946 1.477 1.759", "H -0.707 3.435 0.917", "H 0.507 1.531 1.879", "H 1.389 -0.147 2.131", "H 2.053 -1.278 1.293", "H 0.304 -1.757 1.947", "H 2.817 -0.861 -0.849", "H -0.239 -2.447 0.075", "H -0.241 -1.365 -1.121", "H 1.119 -2.163 -0.734", "H 3.324 -2.300 -0.547"], "saddle 3": ["F -2.965 -1.115 1.135", "Si -2.079 -1.836 2.240", "F -2.941 -3.081 2.721", "F -1.981 -0.843 3.476", "Ge -0.401 0.801 -1.092", "Ge 1.671 1.859 -1.918", "Ge -2.095 2.037 -2.385", "Ge -0.583 1.963 1.075", "O 1.556 -1.206 2.083", "O -0.666 -2.295 1.694", "O 0.081 -2.253 -0.947", "O 2.638 -1.695 -0.412", "H 1.817 3.384 -1.656", "H 2.932 1.215 -1.269", "H 1.873 1.678 -3.448", "H -3.542 1.684 -1.946", "H -1.993 3.584 -2.283", "H -2.028 1.711 -3.902", "H -1.909 1.662 1.823", "H -0.496 3.512 0.987", "H 0.544 1.556 2.068", "H 1.423 -0.244 2.151", "H 2.034 -1.343 1.230", "H 0.248 -1.822 1.902", "H 2.887 -0.869 -0.861", "H -0.272 -2.465 -0.047", "H -0.215 -1.100 -1.068", "H 1.072 -2.182 -0.822", "H 3.390 -2.297 -0.528"], "the products' complex": ["F -2.885 -0.751 0.701", "Si -2.288 -1.686 1.839", "F -3.304 -2.903 1.959", "F -2.407 -0.858 3.193", "Ge -0.263 1.176 -0.894", "Ge 1.733 1.920 -2.079", "Ge -2.253 1.861 -2.123", "Ge -0.305 2.156 1.337", "O 1.426 -1.231 2.053", "O -0.834 -2.222 1.544", "O 0.452 -3.265 -0.872", "O 2.695 -1.575 -0.338", "H 1.887 3.452 -1.977", "H 3.006 1.278 -1.478", "H 1.677 1.540 -3.574", "H -3.546 1.448 -1.387", "H -2.269 3.396 -2.288", "H -2.281 1.231 -3.532", "H -1.549 1.712 2.132", "H -0.327 3.696 1.231", "H 0.947 1.763 2.155", "H 1.391 -0.281 2.254", "H 1.939 -1.302 1.208", "H 0.070 -1.766 1.775", "H 2.812 -0.753 -0.843", "H -0.110 -2.998 -0.122", "H -0.234 -0.362 -0.791", "H 1.243 -2.696 -0.776", "H 3.576 -1.980 -0.306"], "intermediate 3": ["F 3.233 -0.425 -0.200", "Si 1.882 -0.564 -1.114", "F 2.432 -2.021 -1.767", "F 1.895 0.143 -2.591", "Ge -0.143 -1.519 -0.281", "Ge -0.972 -0.537 1.790", "Ge -1.878 -1.232 -1.978", "Ge 0.165 -3.918 0.040", "O -0.338 3.664 1.503", "O 1.496 1.179 -0.469", "O -0.747 2.469 -1.025", "O 1.757 1.980 1.984", "H -1.483 0.901 1.575", "H 0.119 -0.506 2.883", "H -2.147 -1.387 2.322", "H -2.437 0.210 -1.978", "H -3.061 -2.186 -1.705", "H -1.335 -1.529 -3.392", "H 1.386 -4.206 0.942", "H -1.077 -4.544 0.711", "H 0.391 -4.636 -1.308", "H -0.599 3.285 0.635", "H -1.106 3.522 2.077", "H 0.650 1.632 -0.755", "H 1.634 1.405 0.512", "H -1.485 1.858 -1.192", "H -0.723 3.058 -1.797", "H 0.988 2.606 1.950", "H 1.504 1.299 2.628"]}, "run_times": ["search by a learned potential (OrbMol-v2) plus a model of solvation (29 atoms): 1,222 s on 32 vCPUs (AMD EPYC).", "convergence of saddles, with the descents to their ends, by B3LYP-D4 in C-PCM water, in PySCF, 10 runs (29 atoms): 1,030 to 5,735 s each on 16 vCPUs (AMD EPYC, Intel Xeon).", "relaxation of the lowest candidates by B3LYP-D4 in C-PCM water, in PySCF, 7 runs (29 atoms): 106 to 1,644 s each on 16 vCPUs (AMD EPYC, Intel Xeon).", "vibrations by B3LYP-D4 in C-PCM water, in PySCF, 9 runs (29 atoms): 1,271 to 2,369 s each on 32 vCPUs (AMD EPYC, Intel Xeon).", "def2-TZVPD single points in PySCF, in four functionals in SMD water, and in ωB97M-V also in C-PCM and a vacuum, 10 runs (29 atoms): 645 to 1,347 s each on 8 vCPUs (AMD EPYC, Intel Xeon).", "search by a learned potential (OrbMol-v2) plus a model of solvation, 3 runs (12 to 17 atoms): 23 to 287 s each on 16 vCPUs (AMD EPYC).", "relaxation of the lowest candidates by B3LYP-D4 in C-PCM water, in PySCF, 2 runs (14 to 17 atoms): 34 to 483 s each on 8 vCPUs (AMD EPYC, Intel Xeon).", "vibrations by B3LYP-D4 in C-PCM water, in PySCF, 2 runs (14 to 17 atoms): 192 to 472 s each on 16 vCPUs (AMD EPYC).", "relaxation of the lowest candidates by B3LYP-D4 in C-PCM water, in PySCF, 3 runs (3 to 12 atoms): 16 to 133 s each on 4 vCPUs (AMD EPYC).", "vibrations by B3LYP-D4 in C-PCM water, in PySCF, 3 runs (3 to 12 atoms): 7 to 235 s each on 4 vCPUs (AMD EPYC, Intel Xeon).", "search by a learned potential (OrbMol-v2) plus a model of solvation, 2 runs (3 to 6 atoms): 10 to 93 s each on 4 vCPUs (AMD EPYC).", "def2-TZVPD single points in PySCF, in four functionals in SMD water, and in ωB97M-V also in C-PCM and a vacuum, 5 runs (3 to 17 atoms): 18 to 491 s each on 4 vCPUs (AMD EPYC)."]}